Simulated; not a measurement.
{"formula": "Ba2CdBiSb", "space_group": "Cmc2_1", "property": "relaxed structure and formation energy", "method": {"name": "r²SCAN+rVV10", "program": "dft"}, "notes": ["A learned potential took the relaxation's first steps, and DFT finished it. No distortion of lower symmetry was looked for, except any that an order of spins or orbitals brings, so the crystal may be unstable against one.", "The values with spin–orbit coupling rest on a further run, with no atom moved. All the others leave it out.", "The hull is built from a list of measured and predicted phases of these elements, in the same method. Most of those were relaxed by a learned potential and then loosely by DFT, which in a few left the potential's cell as it was.", "Without spin–orbit coupling, which lowers free atoms of Tl, Pb, Bi and Po, the cohesive energy is too high.", "A label such as Ba1 counts that element's sites, in the structure's order.", "Our list of phases has no other structure of this formula, so none was compared.", "Its two gaps alone don't show whether spin–orbit coupling has inverted the bands.", "Without spin–orbit coupling, the gap in r²SCAN+rVV10 of a compound of Pb, Bi or Po can be far wider than the real one, as it is in PbTe and Bi₂Te₃.", "With spin–orbit coupling a gap in r²SCAN+rVV10 is usually too narrow, unless the bands are inverted, so it needn't be nearer the real one than the gap without."], "caution": "Some of these results are doubtful; see the notes after them.", "structure": {"cell": {"a": 4.944, "b": 18.374, "c": 8.495}, "sites": [["Ba", "4a", 0, 0.0305, 0], ["Ba", "4a", 0, 0.2097, 0.3379], ["Cd", "4a", 0, 0.4086, 0.154], ["Bi", "4a", 0, 0.4325, 0.7905], ["Sb", "4a", 0, 0.1676, 0.7332]], "relaxed_in": "r²SCAN+rVV10", "before_relaxation": {"source": "a calculated one from the Open Quantum Materials Database", "space_group": "Cmc2_1", "cell": {"a": 4.995, "b": 18.576, "c": 8.617}, "sites": [["Ba", "4a", 0, 0.0304, 0], ["Ba", "4a", 0, 0.2094, 0.3424], ["Cd", "4a", 0, 0.4074, 0.1561], ["Bi", "4a", 0, 0.4322, 0.7914], ["Sb", "4a", 0, 0.1689, 0.7359]]}}, "values": {"formation_energy_eV_per_atom": -1.015, "energy_above_hull_meV_per_atom": 0, "cohesive_energy_eV_per_atom": 3.24, "band_gap_eV": 0.56, "gap_is_direct": true, "least_direct_gap_eV": 0.56, "density_g_per_cm3": 6.18, "volume_Å3_per_atom": 38.59, "magnetic_order": "none", "formation_energy_with_spin_orbit_eV_per_atom": -1.01, "band_gap_with_spin_orbit_eV": 0.3, "least_direct_gap_with_spin_orbit_eV": 0.33, "dimensions_of_bonding": 3, "is_polar": true, "nearest_neighbours_Å": {"Cd–Sb": 2.92, "Cd–Bi": 3.12, "Ba–Sb": 3.39}, "neighbours": {"Ba1": "1 Sb at 3.39 Å, 4 Bi (2 at 3.54 and 2 at 3.56 Å), 4 Cd (2 at 3.58 and 2 at 4.00 Å) and 3 Ba (1 at 4.37 and 2 at 4.39 Å) [1 more Sb at 4.14 Å]", "Ba2": "3 Sb (1 at 3.45 and 2 at 3.46 Å), 2 Bi at 3.62 Å, 3 Cd (1 at 3.97 and 2 at 4.25 Å) and 1 Ba at 4.37 Å", "Cd": "2 Sb at 2.92 Å, 2 Bi at 3.12 and 3.14 Å and 5 Ba (2 at 3.58, 1 at 3.97 and 2 at 4.00 Å)", "Bi": "2 Cd at 3.12 and 3.14 Å (120° apart) and 6 Ba (2 at 3.54, 2 at 3.56 and 2 at 3.62 Å)", "Sb": "2 Cd at 2.92 Å (116° apart) and 4 Ba (1 at 3.39, 1 at 3.45 and 2 at 3.46 Å) [1 more Ba at 4.14 Å]"}, "lowest_mixture_of_other_formulas": [{"formula": "Ba2CdBi2", "space_group": "Cmc2_1", "share_of_atoms": 0.5, "formation_energy_eV_per_atom": -0.953, "structure_is_by_analogy": true}, {"formula": "Ba2CdSb2", "space_group": "Cmc2_1", "share_of_atoms": 0.5, "formation_energy_eV_per_atom": -1.075, "structure_is_by_analogy": true}], "energy_above_that_mixture_meV_per_atom": 0}, "notes_on_the_results": {"notes": ["With a gap as narrow as this crystal's, r²SCAN+rVV10 can put the wrong valley lowest, as it does in Ge.", "The formation energy is relative to bcc Ba, hcp Cd, rhombohedral Bi and rhombohedral Sb.", "No moments survive from a start with parallel spins.", "The band gap is direct, at Γ."], "on_the_method": {"known_error": "On compounds with a large volume per atom in our tests, it missed measured formation enthalpies by 0.06 eV per atom and volumes by 1.7% on average. Its competing phases and elements may have used any of our builds. Put on one zero, their energies agreed within 0.13 meV per atom in nine of ten, but about one magnetic run in fifty ended in another state."}}, "run_times": {"relaxation_and_ground_state": ["The learned potential PET-MAD, first guess at the structure, which DFT may not use (10 atoms): 11 s on 4 vCPUs (AMD EPYC).", "r²SCAN+rVV10 single point, 3 runs (10 atoms): from 11 s (45 k-points) to 28 s (160 k-points) on 4 vCPUs (AMD EPYC), summing to 62 s.", "r²SCAN+rVV10 relaxation, 2 runs (10 atoms): 16 s (48 k-points, 6 steps) and 19 s (144 k-points, 2 steps) on 16 vCPUs (Intel Xeon).", "r²SCAN+rVV10 single point with band energies (10 atoms, 60 k-points, bands at 102 k-points): 42 s on 16 vCPUs (Intel Xeon).", "r²SCAN+rVV10 single point with band energies (10 atoms, 60 k-points, bands at 16 k-points): 19 s on 4 vCPUs (AMD EPYC).", "r²SCAN+rVV10+SOC single point with band energies, 2 runs (10 atoms, 45 k-points): 32 s (with a search for the band edges over many further k-points) and 33 s (bands at 9 k-points) on 16 vCPUs (Intel Xeon).", "Together these used 44 vCPU-minutes."]}}